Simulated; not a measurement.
{"formula": "Mn6O11F", "space_group": "Amm2", "property": "band gap", "method": {"name": "HSE06, without phonons or spin–orbit coupling", "program": "dft", "known_error": "In our tests HSE06 left no gap in two magnets that are measured to have one of about 1 eV or more."}, "notes": ["The calculation keeps the crystal's symmetry, so it could miss a gap that needs orbitals or charges to order, or atoms to pair.", "The remaining notes are on the crystal's structure and ground state.", "r²SCAN+U can choose the wrong magnetic order, or give one to a crystal that really has none."], "caution": "The crystal's structure or ground state is in some doubt; see the notes after the results.", "structure": {"cell": {"a": 2.91, "b": 18.577, "c": 6.329}, "sites": [["Mn", "2a", 0, 0, 0], ["Mn", "2b", 0.5, 0, 0.4726], ["Mn", "4d", 0, 0.167, 0.4892], ["Mn", "4e", 0.5, 0.1669, 0.9896], ["O", "2a", 0, 0, 0.2908], ["O", "4d", 0, 0.1664, 0.1837], ["O", "4d", 0, 0.1663, 0.7952], ["O", "4e", 0.5, 0.0647, 0.9881], ["O", "4e", 0.5, 0.1015, 0.4901], ["O", "4e", 0.5, 0.2314, 0.4894], ["F", "2a", 0, 0, 0.6897]], "relaxed_in": "r²SCAN+U (U = 1.7 eV on Mn)", "starting_structure": "a calculated one from the Materials Project"}, "values": {"band_gap_eV": 0.0, "sizes_of_the_largest_moments_within_atomic_spheres_μB": {"Mn": 3.15, "O": 0.1}}, "ground_state": {"method": "r²SCAN+U", "program": "dft", "energy_above_hull_meV_per_atom": 30, "band_gap_eV": 0.0, "magnetic_order": "antiferromagnetic", "kind_of_order_is_decided_in_this_method": false}, "notes_on_the_results": {"notes": ["The remaining notes are on the crystal's structure and ground state.", "The magnetic order is undecided, since the lowest states are too close to rank with confidence.", "The crystal comes out as a metal with its U, which suits insulators: a U favours moments, and an order of charges or orbitals that would open a gap can be missed."]}, "run_times": {"this_property": ["HSE06 single point with band energies, 2 runs (36 atoms, 42 k-points, bands at 6 k-points, spin-polarised): 1.9 to 5.1 min each on 32 vCPUs.", "PBEsol+U single point, 6 runs (36 atoms, 15 k-points, spin-polarised): 19 to 38 s each on 4 vCPUs (Intel Xeon), summing to 3.2 min.", "PBEsol+U search for the lowest filling of the orbitals (36 atoms, 15 k-points, spin-polarised, light settings): 6.0 min on 4 vCPUs (Intel Xeon).", "Together these used 4.4 vCPU-hours."]}}